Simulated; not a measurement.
{"material": "amorphous SiO₂/largely crystalline HfO₂ with an oxide layer of 50% Gd and 50% Sc, at 3.6×10¹⁴ cations/cm²", "family": "thinner and thicker dipole layers between amorphous silica and largely crystalline hafnia", "design": {"dopant": "Gd", "codopant": "Sc", "share": 50, "cations": 4}, "added_cations_1e14_per_cm2": {"Gd": 1.81, "Sc": 1.81}, "method": "Learned potentials made this structure. NEP89 quenched the two films, and PET-MAD relaxed them, and then, with every mass set to 25 u, melted the middle of the stack at 5000 K, held it at 3200 K for 4.5 ps, cooled it to 1400 K in 9 ps and then to 100 K, and relaxed it. r²SCAN in VASP at 420 eV (PAW, Γ point, dipole correction) then relaxed it for up to 12 steps, towards 0.12 eV/Å. Atoms tagged 0 stayed where the potentials put them, and those tagged 2 moved as one body. A threshold shift is the vacuum step of a blank, which is the same stack with a layer of HfO₂, less this stack's. The learned potential is poor for open 4f shells, so it melted Y in place of Gd, and only the DFT relaxation tells the two apart. There Gd is trivalent, with its 4f electrons held in the core, so their levels are left out of the gap. Our DFT code has no PAW file of Eu, Gd or Yb with 4f in the core, so VASP calculated these cells. The undoped ones are our DFT code's. The blank's layer has as many cations as this one. What HSE06 adds to the blank is taken from a blank with eight. No cell was tested for whether bonds still join the silica to the hafnia.", "check_against_measurements": "At this dose the method failed its check. With La, Al and Y, mean shifts from the blank were 0.165 V off, where predicting no shift gives 0.166, though the three came out in the measured order. From the stack with no layer, which wasn't the check's zero, they were 0.05 V off. The measured values were interpolated or scaled from other doses, and the other elements and quantities are unchecked at this one. Measured with Gd alone, in other stacks: about −0.35 V from a cap of unknown dose, though +0.11 V without the gate's silicon overlayer (Caraveo-Frescas et al., Applied Physics Letters, 2012). Measured with Sc alone, in other stacks: −0.05 V for a whole film of its oxide, with fixed charge taken out (Adachi et al., ECS Transactions 11(4), 157, 2007).", "limits": "There is no silicon channel, gate metal or fixed charge, and the layer was put at the interface by hand. The potentials have no explicit long-range electrostatics. PET-MAD's energies favour large dipoles more than r²SCAN's do, so it probably exaggerates differences between layers. The slab's free faces can set its gap. The melt's height is fixed by an assumed volume for each oxide, which the added thickness mostly repeats.", "note": "This is one small glass. Its step scatters from glass to glass by 0.6 to 1.2 V, depending on the layer, so only the mean of many is a prediction. A state's shares are of its weight inside VASP's PAW spheres, and another division would give other shares.", "zero_of_the_shifts": "The blank only adds HfO₂ to HfO₂, which should shift nothing, yet its vacuum step lies 0.21 ± 0.05 V from that of the stack with no layer, for an unknown cause. So the zero of these shifts is unsure by about that much, and those from the blank were mostly more negative than the measured ones. This layer's mean shift is negative from the blank and positive from the stack with no layer, so the calculation doesn't show which way it moves a threshold.", "threshold_shift_of_all_cells_V": {"mean": -0.132, "standard_error": 0.083, "cells": 128, "mean_from_the_stack_with_no_layer": 0.081}, "r2SCAN": {"vacuum_step_hafnia_less_silica_eV": -2.106, "slab_gap_eV": 3.412, "highest_filled_state_shares": {"Si": 0.01, "O": 0.96, "Hf": 0.01, "Gd": 0.0, "Sc": 0.02}, "lowest_empty_state_shares": {"Si": 0.0, "O": 0.13, "Hf": 0.86, "Gd": 0.01, "Sc": 0.0}, "threshold_shift_V": 0.363, "largest_force_left_eV_per_angstrom": 0.283, "dopants": {"Gd": {"effective_coordination_number": 6.01, "oxygen_bond_angstrom": 2.302, "share_of_its_oxygens_on_Si": 0.23, "share_of_its_oxygens_on_Hf": 0.85}, "Sc": {"effective_coordination_number": 5.13, "oxygen_bond_angstrom": 2.088, "share_of_its_oxygens_on_Si": 0.33, "share_of_its_oxygens_on_Hf": 0.67}}, "Si_O_Si_bridges": 43, "oxygens_on_one_Si": 10, "O_O_bonds": 0}, "structure_from_the_learned_potentials": {"cell_angstrom": [10.5, 10.5, 28.0], "elements": "Si O O O O O O Si O Si O O Si O Si Si O O O O O O O Si O Si Si Si O Si O O Si O Si O O O Si Si O O O O O O Si Si O O O O O O Si Si O O O O O Si Si O O O O Si O Si O Si O Hf Hf O Hf Hf Hf O O Hf Hf O O Hf Hf O Hf O O O O O O O Hf O Hf Hf O O O Hf O O O O O O Hf O O Hf O O O Hf O O O Hf O O O Hf O Hf O O O O O O O Hf Hf O Hf Hf O O O O Gd Sc O O O O Sc O Gd O", "tags": "0001010101010001011001101010100111000001011010011110001100101100101111101222212122212212112121222111122122112211111112222221122111212121122121111111111111", "positions_angstrom": [[4.192, 7.309, 6.462], [10.113, 2.678, 7.138], [5.676, 0.878, 5.34], [3.112, 6.223, 16.618], [7.445, 2.252, 6.845], [0.83, 9.976, 12.38], [2.158, 2.069, 6.616], [5.334, 8.594, 12.095], [2.629, 6.923, 6.234], [3.15, 7.081, 15.202], [1.363, 6.406, 8.562], [2.542, 5.628, 10.889], [7.486, 5.762, 8.796], [6.693, 7.176, 8.683], [5.198, 10.013, 6.159], [8.808, 0.259, 9.923], [8.448, 8.192, 6.595], [7.911, 5.731, 10.39], [1.398, 8.035, 10.593], [10.499, 6.681, 6.194], [5.989, 3.708, 5.472], [3.688, 3.305, 10.315], [10.488, 5.812, 10.828], [3.377, 1.341, 7.412], [0.105, 1.884, 13.421], [1.363, 6.176, 6.934], [1.26, 1.138, 12.545], [5.959, 2.256, 6.222], [6.412, 9.72, 12.445], [1.162, 3.162, 7.298], [6.44, 9.789, 7.18], [8.645, 6.173, 12.854], [1.351, 6.452, 10.183], [10.343, 10.247, 10.091], [8.837, 1.728, 7.442], [5.156, 6.067, 6.102], [8.263, 9.516, 8.998], [6.666, 4.734, 7.842], [5.213, 7.354, 9.3], [7.229, 6.677, 13.676], [4.788, 8.552, 5.556], [6.397, 1.636, 13.303], [4.881, 5.823, 9.906], [4.737, 2.256, 7.322], [8.184, 0.634, 11.36], [1.644, 3.34, 8.853], [6.424, 5.077, 6.248], [7.369, 0.45, 12.774], [8.408, 0.173, 14.011], [4.678, 4.58, 12.279], [4.139, 8.356, 15.306], [8.926, 6.031, 8.113], [8.643, 1.626, 9.05], [3.774, 10.405, 6.828], [4.883, 4.894, 13.853], [9.081, 6.467, 11.288], [4.245, 7.67, 8.059], [7.83, 5.786, 5.747], [5.174, 8.434, 10.466], [1.404, 4.589, 6.611], [9.446, 8.097, 11.396], [0.279, 9.081, 11.125], [8.938, 6.659, 6.602], [8.978, 0.225, 6.83], [1.725, 7.757, 14.735], [2.813, 1.052, 8.909], [3.747, 5.998, 14.156], [2.427, 2.351, 9.88], [1.483, 1.872, 11.089], [3.963, 4.833, 10.841], [6.117, 8.216, 17.15], [8.029, 9.513, 7.388], [6.459, 0.295, 16.807], [9.595, 1.321, 22.234], [4.347, 9.154, 21.133], [0.848, 7.715, 22.657], [6.096, 1.319, 22.234], [0.681, 4.357, 17.12], [9.595, 6.57, 22.233], [4.257, 3.42, 19.076], [2.597, 8.038, 20.84], [7.845, 9.157, 21.136], [2.596, 6.567, 22.23], [6.427, 5.355, 14.202], [0.842, 5.274, 22.599], [0.846, 3.904, 21.131], [9.816, 6.898, 18.75], [7.841, 5.277, 22.606], [6.179, 1.283, 18.591], [0.773, 8.444, 19.064], [7.847, 2.469, 22.66], [0.32, 5.228, 15.443], [6.096, 2.79, 20.844], [1.204, 0.716, 18.211], [7.847, 7.718, 22.66], [4.345, 7.715, 22.658], [7.844, 3.907, 21.134], [9.332, 0.168, 16.891], [7.867, 9.224, 17.27], [9.633, 1.331, 15.067], [9.901, 2.799, 16.783], [2.596, 2.787, 20.839], [4.344, 2.466, 22.658], [4.409, 4.456, 17.316], [7.841, 0.028, 22.608], [9.584, 0.068, 20.649], [4.292, 0.474, 15.363], [4.22, 5.964, 18.73], [0.848, 2.466, 22.658], [2.591, 0.063, 20.648], [2.673, 7.33, 18.546], [7.788, 2.788, 18.793], [5.81, 2.818, 17.125], [2.647, 2.091, 18.711], [1.101, 5.977, 18.37], [2.586, 8.864, 17.259], [7.925, 7.519, 14.851], [0.846, 9.154, 21.132], [9.594, 8.042, 20.845], [6.091, 0.066, 20.648], [0.842, 0.024, 22.601], [4.346, 3.904, 21.131], [2.592, 5.313, 20.647], [6.352, 5.329, 17.464], [2.574, 3.369, 17.113], [6.096, 6.567, 22.233], [6.09, 5.316, 20.646], [7.784, 3.828, 17.055], [7.931, 7.711, 18.889], [9.768, 8.056, 16.941], [4.346, 0.024, 22.604], [9.201, 5.211, 17.744], [6.097, 8.04, 20.845], [0.843, 3.228, 19.091], [9.583, 5.317, 20.647], [5.732, 1.861, 15.156], [5.942, 7.018, 18.726], [9.595, 2.791, 20.845], [2.596, 1.318, 22.231], [0.758, 9.647, 17.038], [4.345, 5.273, 22.603], [4.421, 8.47, 19.065], [7.736, 10.348, 18.924], [0.842, 10.494, 15.293], [9.71, 1.562, 18.728], [4.552, 9.598, 16.844], [4.716, 3.684, 14.962], [7.784, 2.539, 15.485], [4.249, 0.791, 18.376], [2.668, 1.055, 13.262], [2.933, 9.823, 14.12], [3.903, 8.88, 12.696], [10.117, 7.035, 14.768], [6.162, 7.268, 12.615]]}, "structure_after_r2SCAN": {"cell_angstrom": [10.5, 10.5, 28.0], "elements": "Si O O O O O O Si O Si O O Si O Si Si O O O O O O O Si O Si Si Si O Si O O Si O Si O O O Si Si O O O O O O Si Si O O O O O O Si Si O O O O O Si Si O O O O Si O Si O Si O Hf Hf O Hf Hf Hf O O Hf Hf O O Hf Hf O Hf O O O O O O O Hf O Hf Hf O O O Hf O O O O O O Hf O O Hf O O O Hf O O O Hf O O O Hf O Hf O O O O O O O Hf Hf O Hf Hf O O O O Gd Sc O O O O Sc O Gd O", "tags": "0001010101010001011001101010100111000001011010011110001100101100101111101222212122212212112121222111122122112211111112222221122111212121122121111111111111", "positions_angstrom": [[4.192, 7.309, 6.462], [10.113, 2.678, 7.138], [5.676, 0.878, 5.34], [3.262, 5.899, 16.488], [7.445, 2.252, 6.845], [0.924, 9.95, 12.303], [2.158, 2.069, 6.616], [5.263, 8.591, 12.038], [2.629, 6.923, 6.234], [3.121, 6.815, 15.11], [1.363, 6.406, 8.562], [2.542, 5.564, 10.887], [7.486, 5.762, 8.796], [6.693, 7.176, 8.683], [5.198, 10.013, 6.159], [8.834, 0.248, 9.887], [8.448, 8.192, 6.595], [7.909, 5.727, 10.392], [1.404, 7.981, 10.596], [10.499, 6.681, 6.194], [5.989, 3.708, 5.472], [3.716, 3.281, 10.262], [10.487, 5.795, 10.876], [3.377, 1.341, 7.412], [0.102, 1.745, 13.377], [1.363, 6.176, 6.934], [1.29, 1.12, 12.463], [5.959, 2.256, 6.222], [6.2, 9.806, 12.47], [1.162, 3.162, 7.298], [6.44, 9.789, 7.18], [8.578, 6.168, 12.858], [1.354, 6.402, 10.184], [10.364, 10.223, 10.064], [8.837, 1.728, 7.442], [5.156, 6.067, 6.102], [8.263, 9.516, 8.998], [6.666, 4.734, 7.842], [5.213, 7.354, 9.3], [7.164, 6.698, 13.686], [4.788, 8.552, 5.556], [6.47, 1.678, 13.189], [4.88, 5.84, 9.926], [4.737, 2.256, 7.322], [8.151, 0.543, 11.301], [1.644, 3.34, 8.853], [6.424, 5.077, 6.248], [7.334, 0.405, 12.682], [8.365, 0.005, 13.883], [4.761, 4.471, 12.21], [4.07, 8.118, 15.056], [8.926, 6.031, 8.113], [8.643, 1.626, 9.05], [3.774, 10.405, 6.828], [4.884, 4.746, 13.794], [9.068, 6.462, 11.288], [4.245, 7.67, 8.059], [7.83, 5.786, 5.747], [5.226, 8.476, 10.417], [1.404, 4.589, 6.611], [9.447, 8.084, 11.39], [0.297, 9.048, 11.092], [8.938, 6.659, 6.602], [8.978, 0.225, 6.83], [1.589, 7.407, 14.888], [2.813, 1.052, 8.909], [3.624, 5.741, 14.011], [2.434, 2.351, 9.858], [1.448, 1.898, 11.042], [3.983, 4.796, 10.814], [6.119, 7.828, 16.961], [8.029, 9.513, 7.388], [6.51, -0.09, 16.479], [9.694, 0.508, 22.013], [4.446, 8.341, 20.912], [0.948, 6.902, 22.436], [6.195, 0.506, 22.014], [0.794, 3.86, 16.977], [9.694, 5.757, 22.012], [4.36, 2.827, 18.862], [2.696, 7.224, 20.62], [7.944, 8.344, 20.915], [2.696, 5.754, 22.009], [6.361, 5.366, 14.178], [0.942, 4.461, 22.379], [0.945, 3.09, 20.91], [9.9, 6.476, 18.491], [7.94, 4.464, 22.385], [6.261, 0.87, 18.389], [0.869, 7.91, 18.848], [7.946, 1.656, 22.439], [0.509, 4.68, 15.265], [6.196, 1.976, 20.624], [1.316, 0.18, 17.902], [7.947, 6.905, 22.44], [4.445, 6.902, 22.438], [7.944, 3.094, 20.913], [9.458, -0.365, 16.545], [7.88, 8.8, 16.866], [9.669, 1.042, 14.951], [9.964, 2.337, 16.666], [2.696, 1.974, 20.618], [4.443, 1.653, 22.438], [4.495, 4.019, 17.181], [7.94, -0.785, 22.388], [9.683, -0.745, 20.428], [4.309, 0.273, 15.199], [4.326, 5.465, 18.597], [0.948, 1.652, 22.437], [2.691, -0.75, 20.427], [2.768, 6.855, 18.348], [7.886, 2.39, 18.682], [5.915, 2.417, 16.972], [2.722, 1.544, 18.44], [1.174, 5.486, 18.184], [2.701, 8.446, 17.147], [7.887, 7.476, 14.918], [0.946, 8.34, 20.911], [9.694, 7.229, 20.624], [6.191, -0.746, 20.428], [0.942, -0.788, 22.38], [4.445, 3.092, 20.911], [2.692, 4.5, 20.426], [6.45, 4.914, 17.28], [2.679, 2.937, 16.928], [6.196, 5.754, 22.012], [6.189, 4.503, 20.426], [7.882, 3.43, 16.958], [8.005, 7.387, 18.69], [9.846, 7.588, 16.749], [4.446, -0.789, 22.383], [9.286, 4.833, 17.438], [6.196, 7.227, 20.624], [0.96, 2.646, 18.872], [9.683, 4.504, 20.427], [5.794, 1.601, 15.026], [6.033, 6.574, 18.481], [9.695, 1.978, 20.624], [2.696, 0.505, 22.011], [0.897, 9.128, 16.647], [4.445, 4.46, 22.382], [4.502, 7.932, 18.888], [7.823, 10.08, 18.523], [1.036, 10.22, 15.071], [9.774, 0.924, 18.497], [4.604, 9.259, 16.61], [4.818, 3.509, 14.904], [7.872, 2.251, 15.36], [4.359, 0.284, 18.164], [2.722, 1.092, 13.152], [2.926, 9.817, 13.941], [3.769, 8.737, 12.525], [10.114, 6.483, 14.723], [6.166, 7.335, 12.608]]}, "run_times": ["melt and quench of 2 cells with the learned potential PET-MAD, 64 runs (154 atoms): 2,725 to 5,747 s each on 4 vCPUs (AMD EPYC, Intel Xeon).", "r²SCAN relaxation in VASP, 128 runs (154 atoms): 889 to 4,118 s each on 16 vCPUs (AMD EPYC, Intel Xeon).", "HSE06 single point in VASP, 4 runs (154 atoms): 1,072 to 1,148 s each on 16 vCPUs (AMD EPYC, Intel Xeon)."]}